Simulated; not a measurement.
{"formula": "BaSrMgP2", "space_group": "Cmc2_1", "property": "refractive index and optical absorption", "method": {"name": "r²SCAN+rVV10 by independent particles, moved to HSE06's gap, without excitons, local fields, phonons or spin–orbit coupling", "program": "dft", "known_error": "In our tests on 54 crystals with direct gaps over 1.2 eV, it missed the refractive index measured below the gap by 3% on average, while Abbe numbers were about a quarter too high, and absorption near the edge was often only half the measured."}, "notes": ["The onsets share the error of HSE06's gap. In our tests on 150 semiconductors to which it gave 1 to 4 eV, HSE06 missed the measured gap by 0.3 eV on average, and was up to about 1 eV too narrow in ionic ones.", "Coordinates of k are in the reciprocal axes of the conventional cell.", "The remaining notes are on the crystal's structure and ground state.", "The gap in r²SCAN+rVV10 is typically 20 to 30% too narrow, by our tests."], "caution": "Some of these results are doubtful; see the notes after them.", "values": {"refractive_index_at_long_wavelengths": 2.71, "electronic_permittivity": 7.36, "refractive_index_at_589_nm": 3.2, "refractive_index_at_589_nm_by_polarisation": {"along a": 3.25, "along b": 3.12, "along c": 3.23}, "birefringence_at_long_wavelengths": 0.061, "birefringence_at_589_nm": 0.129, "abbe_number": null, "onset_of_direct_absorption_at_1_per_μm_eV": 2.07, "onset_above_band_gap_eV": 0.27, "onset_of_direct_absorption_at_10_per_μm_eV": 2.58, "direct_absorption_at_589_nm_per_μm": 1.2, "efficiency_of_an_ideal_solar_cell_0.5_μm_thick_by_direct_absorption_percent": 17.4}, "structure": {"cell": {"a": 4.344, "b": 16.009, "c": 8.121}, "sites": [["Ba", "4a", 0, 0.054, 0], ["Sr", "4a", 0, 0.2009, 0.3403], ["Mg", "4a", 0, 0.4037, 0.1381], ["P", "4a", 0, 0.1785, 0.7039], ["P", "4a", 0, 0.4456, 0.8125]], "relaxed_in": "r²SCAN+rVV10", "starting_structure": "a calculated one, made by putting other elements into a structure from the Materials Project or the Crystallography Open Database and relaxing it with the learned potential PET-OMat"}, "ground_state": {"method": "r²SCAN+rVV10", "program": "dft", "energy_above_hull_meV_per_atom": 49, "magnetic_order": "none"}, "notes_on_the_results": {"notes": ["Every transition is moved up by 0.39 eV, which makes the least direct gap 2.01 eV, as in HSE06. The band gap in HSE06 is 1.80 eV, and without phonons nothing is absorbed between the two.", "The transition across r²SCAN+rVV10's least direct gap, at the zone-boundary point k = (0, 1, 0), is weak: its Kane energy 2|p|²/m is 0.43 eV, as a mean over polarisations (1.3 along a, 0.00 along b and 0.00 along c). The first transition at that point whose mean Kane energy is 1 eV or more lies 0.68 eV higher.", "Some polarisation reaches 1 per μm at 2.01 eV, and at 2.32 eV all of them do, a spread of 0.31 eV. By axis, it is first reached at 2.01 eV along a, 2.32 eV along b and 2.30 eV along c.", "Up to 9 eV, the mean ε₂, smoothed by 0.1 eV, has a peak of 11 at 4.8 eV.", "Light of 589 nm lies above the direct gap, so the index there is the real part of a complex one, which we haven't tested and which can change fast with the wavelength. The mean index rises by 0.5127 from 656 to 486 nm, for an Abbe number of 4.3, which doesn't count, since the crystal absorbs at or near those wavelengths.", "Sunlight (AM1.5G) offers 19.6 mA/cm² above the band gap of 1.80 eV, of which a film 500 nm thick on a mirror, with no reflection at its front, absorbs 12.7 by direct transitions. With only the radiative loss of a perfect absorber with that gap, a film's efficiency would be 17.4%.", "The remaining notes are on the crystal's structure and ground state.", "The crystal lies 49 meV per atom above another structure of this formula, one from OQMD in space group Cmc2_1 too but with its atoms arranged differently."]}, "run_times": {"this_property": ["HSE06 single point with band energies (10 atoms, 48 k-points, bands at 1 k-point): 18 s on 16 vCPUs (AMD EPYC).", "r²SCAN+rVV10 single point with independent-particle optics (10 atoms, 80 k-points, 40-point k-mesh for the optics, 111 bands, k·p interpolation between the k-points): 61 s on 4 vCPUs (AMD EPYC).", "r²SCAN+rVV10 single point with independent-particle optics (10 atoms, 80 k-points, 1 k-point for the optics, 39 empty bands): 40 s on 4 vCPUs (AMD EPYC).", "Together these used 12 vCPU-minutes."]}}